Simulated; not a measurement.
{"material": "amorphous SiO₂/largely crystalline HfO₂ with an oxide layer of 75% Ti and 25% In", "family": "dipole layers between amorphous silica and largely crystalline hafnia", "design": {"dopant": "In", "codopant": "Ti", "share": 75}, "added_cations_1e14_per_cm2": {"In": 1.81, "Ti": 5.44}, "method": "Learned potentials made this structure. NEP89 quenched the two films, and PET-MAD relaxed them, and then, with every mass set to 25 u, melted the middle of the stack at 5000 K, held it at 3200 K for 4.5 ps, cooled it to 1400 K in 9 ps and then to 100 K, and relaxed it. r²SCAN at 500 eV (PAW, Γ point, dipole correction) then relaxed it for up to 12 steps, towards 0.12 eV/Å. Atoms tagged 0 stayed where the potentials put them, and those tagged 2 moved as one body. The undoped stacks' and crystalline oxides' values were calculated beforehand in the DFT code, with the same PAW files. A threshold shift is the vacuum step of a blank, which is the same stack with a layer of HfO₂, less this stack's.", "check_against_measurements": "This method missed its check: for six elements, differences between mean shifts were 0.32 V off, where 0.25 was allowed and predicting no change gives 0.44. That supports a large change's direction, and not its size. The other quantities are unchecked. No measured shift was compared for In. Measured with Ti alone, in other stacks: about +0.25 V for 1 nm of its oxide (Maeng et al., Applied Physics Letters 96, 082905, 2010).", "limits": "There is no silicon channel, gate metal or fixed charge, and the layer was put at the interface by hand. The potentials have no explicit long-range electrostatics. PET-MAD's energies favour large dipoles more than r²SCAN's do, so it probably exaggerates differences between layers. The slab's free faces can set its gap. The melt's height is fixed by an assumed volume for each oxide, which the added thickness mostly repeats.", "note": "This is one small glass. Its step scatters from glass to glass by 0.6 to 1.2 V, depending on the layer, so only the mean of many is a prediction. A state's shares are as the DFT code divides it among the atoms, and another division would give other shares.", "zero_of_the_shifts": "The blank only adds HfO₂ to HfO₂, which should shift nothing, yet its vacuum step lies 0.26 ± 0.05 V from that of the stack with no layer, for an unknown cause. So the zero of these shifts is unsure by about that much, and those from the blank were mostly more negative than the measured ones. This layer's mean shift is negative from the blank and positive from the stack with no layer, so the calculation doesn't show which way it moves a threshold.", "threshold_shift_of_all_cells_V": {"mean": -0.133, "standard_error": 0.06, "cells": 127, "mean_from_the_stack_with_no_layer": 0.128}, "r2SCAN": {"vacuum_step_hafnia_less_silica_eV": -1.789, "slab_gap_eV": 3.169, "highest_filled_state_shares": {"O": 0.95, "Si": 0.02, "Hf": 0.02, "Ti": 0.01, "In": 0.0}, "lowest_empty_state_shares": {"O": 0.19, "Si": 0.0, "Hf": 0.03, "Ti": 0.78, "In": 0.0}, "threshold_shift_V": 0.406, "largest_force_left_eV_per_angstrom": 0.095, "dopants": {"In": {"effective_coordination_number": 4.29, "oxygen_bond_angstrom": 2.093, "share_of_its_oxygens_on_Si": 0.7, "share_of_its_oxygens_on_Hf": 0.4}, "Ti": {"effective_coordination_number": 4.44, "oxygen_bond_angstrom": 1.883, "share_of_its_oxygens_on_Si": 0.26, "share_of_its_oxygens_on_Hf": 0.61}}, "Si_O_Si_bridges": 40, "oxygens_on_one_Si": 16, "O_O_bonds": 0}, "structure_from_the_learned_potentials": {"cell_angstrom": [10.5, 10.5, 29.0], "elements": "O O O O O O O O Si O Si O O O Si O Si O O Si O Si O O Si Si Si O O O Si O O O Si O Si O O O Si O O O O O O O O Si Si Si Si O Si O O O O Si O O Si O Si O Si O O O Si Si Hf O O Hf Hf O O O O Hf O O O O O Hf O Hf O O O O Hf O O Hf O Hf O Hf O O O O O O Hf O O O O Hf Hf Hf O Hf O O Hf O O O Hf O Hf O O O Hf Hf O O Hf O Hf O O O Hf O Hf O O O Ti Ti O O Ti In O Ti O O In Ti O Ti O O O O O O O", "tags": "00101010110110110010100000011110010101010110100010100010111100111010101121212222121221211112112121121212221122221211212211212212212211211112121111111111111111111111111", "positions_angstrom": [[5.346, 7.885, 5.594], [6.791, 5.822, 5.995], [6.037, 0.686, 10.153], [0.037, 2.566, 6.81], [1.701, 6.312, 14.98], [3.437, 4.273, 8.229], [8.769, 7.133, 11.324], [1.665, 0.792, 5.842], [2.13, 10.183, 11.803], [5.226, 1.763, 12.38], [1.586, 2.216, 6.604], [7.254, 4.853, 9.978], [8.77, 1.264, 10.416], [2.336, 8.826, 7.34], [7.568, 0.401, 9.699], [1.811, 3.589, 10.053], [7.77, 0.373, 6.442], [4.191, 5.452, 5.97], [8.811, 4.91, 12.752], [1.474, 7.513, 7.817], [7.469, 10.281, 14.268], [8.383, 5.905, 6.264], [7.542, 0.557, 8.038], [5.347, 9.317, 7.79], [9.937, 8.491, 6.054], [5.214, 8.133, 8.905], [2.143, 9.734, 5.979], [10.423, 2.872, 11.585], [6.595, 8.027, 12.546], [3.932, 8.494, 9.748], [8.551, 1.033, 14.306], [5.153, 6.782, 7.99], [8.458, 3.424, 8.129], [0.747, 0.333, 11.166], [2.932, 2.97, 9.044], [3.428, 0.315, 11.043], [5.375, 6.476, 6.392], [6.335, 7.571, 10.018], [8.534, 5.994, 7.889], [3.674, 6.239, 11.02], [9.028, 3.075, 6.631], [4.506, 6.511, 14.399], [9.966, 4.734, 9.673], [8.937, 9.77, 6.143], [2.174, 8.544, 11.597], [9.098, 7.178, 5.517], [3.725, 9.862, 5.538], [1.899, 6.135, 7.037], [9.016, 9.205, 17.658], [8.52, 4.809, 8.999], [7.459, 8.096, 11.152], [2.922, 4.879, 6.798], [5.168, 9.394, 6.162], [10.449, 7.977, 7.508], [0.45, 7.339, 14.927], [0.84, 8.941, 5.275], [0.577, 5.487, 11.733], [7.921, 9.442, 10.387], [0.986, 8.818, 15.179], [9.992, 1.316, 11.522], [6.382, 10.398, 5.729], [2.355, 1.893, 7.99], [2.857, 7.538, 10.511], [4.192, 2.504, 9.95], [3.882, 2.894, 16.165], [8.192, 1.866, 5.934], [4.729, 1.294, 10.943], [2.261, 3.598, 6.006], [1.717, 7.211, 9.384], [8.988, 4.465, 5.779], [0.483, 4.153, 10.769], [9.706, 6.191, 12.314], [3.898, 2.462, 23.3], [6.137, 0.643, 16.375], [2.61, 4.215, 23.67], [7.492, 9.712, 16.314], [1.233, 4.214, 22.2], [0.111, 9.464, 21.904], [7.891, 5.957, 21.71], [7.885, 9.459, 21.709], [1.109, 9.51, 18.168], [3.895, 9.462, 23.301], [3.88, 9.853, 17.76], [5.364, 5.963, 21.902], [5.049, 7.712, 23.721], [9.087, 0.865, 19.052], [2.637, 9.462, 21.718], [5.557, 4.333, 18.118], [6.739, 4.352, 20.062], [0.069, 0.653, 17.471], [9.544, 0.94, 13.052], [7.855, 7.71, 23.662], [6.708, 0.628, 20.064], [9.322, 3.912, 19.603], [1.232, 7.715, 22.202], [9.524, 5.97, 18.373], [2.604, 0.712, 23.672], [2.682, 9.619, 19.54], [1.46, 5.958, 18.08], [3.901, 5.962, 23.298], [6.32, 8.11, 15.854], [6.484, 4.213, 22.195], [6.405, 9.378, 18.15], [10.296, 7.714, 23.725], [5.051, 4.212, 23.723], [2.607, 7.715, 23.673], [9.312, 7.88, 19.864], [3.802, 2.283, 17.734], [9.144, 9.462, 23.293], [2.641, 5.966, 21.717], [0.113, 2.464, 21.904], [5.36, 9.464, 21.905], [7.142, 5.596, 17.806], [9.146, 2.463, 23.294], [5.361, 0.761, 18.344], [2.602, 10.016, 15.206], [5.047, 0.713, 23.725], [2.601, 2.443, 19.53], [7.854, 0.715, 23.658], [10.294, 0.713, 23.722], [0.139, 7.703, 18.374], [5.329, 3.664, 16.23], [7.857, 4.215, 23.671], [6.81, 7.642, 20.052], [6.477, 0.714, 22.193], [7.887, 2.471, 21.71], [7.953, 9.386, 19.551], [0.116, 5.965, 21.909], [10.298, 4.211, 23.724], [1.474, 0.752, 20.086], [1.23, 0.714, 22.2], [9.145, 5.961, 23.296], [2.888, 4.155, 15.922], [6.036, 4.713, 12.702], [6.48, 7.714, 22.192], [3.98, 4.259, 19.464], [2.891, 6.002, 19.484], [3.924, 7.843, 19.282], [7.654, 5.298, 15.13], [2.639, 2.46, 21.718], [7.99, 6.021, 19.679], [5.361, 2.464, 21.904], [7.982, 2.41, 19.661], [6.524, 2.502, 18.312], [1.498, 7.719, 20.018], [3.949, 0.818, 19.82], [8.71, 5.522, 16.576], [0.206, 4.283, 18.438], [4.319, 6.069, 17.553], [1.499, 4.252, 20.029], [7.414, 4.244, 13.664], [5.584, 1.014, 14.229], [0.904, 2.516, 18.217], [3.306, 6.0, 15.718], [4.588, 9.51, 14.243], [7.591, 2.362, 14.17], [5.559, 5.481, 10.863], [4.672, 8.1, 17.538], [2.172, 0.002, 13.368], [5.538, 7.983, 14.144], [9.919, 7.007, 16.18], [10.119, 7.139, 13.553], [3.821, 1.615, 15.169], [9.141, 0.744, 15.841], [3.41, 8.004, 16.244], [1.52, 0.789, 16.214], [9.713, 4.069, 16.786]]}, "structure_after_r2SCAN": {"cell_angstrom": [10.5, 10.5, 29.0], "elements": "O O O O O O O O Si O Si O O O Si O Si O O Si O Si O O Si Si Si O O O Si O O O Si O Si O O O Si O O O O O O O O Si Si Si Si O Si O O O O Si O O Si O Si O Si O O O Si Si Hf O O Hf Hf O O O O Hf O O O O O Hf O Hf O O O O Hf O O Hf O Hf O Hf O O O O O O Hf O O O O Hf Hf Hf O Hf O O Hf O O O Hf O Hf O O O Hf Hf O O Hf O Hf O O O Hf O Hf O O O Ti Ti O O Ti In O Ti O O In Ti O Ti O O O O O O O", "tags": "00101010110110110010100000011110010101010110100010100010111100111010101121212222121221211112112121121212221122221211212211212212212211211112121111111111111111111111111", "positions_angstrom": [[5.346, 7.885, 5.594], [6.791, 5.822, 5.995], [6.069, 0.675, 10.137], [0.037, 2.566, 6.81], [1.631, 6.628, 14.717], [3.437, 4.273, 8.229], [8.787, 7.152, 11.121], [1.665, 0.792, 5.842], [2.146, 10.29, 11.653], [5.207, 1.942, 12.228], [1.586, 2.216, 6.604], [7.234, 4.846, 9.951], [8.784, 1.34, 10.342], [2.336, 8.826, 7.34], [7.599, 0.436, 9.669], [1.84, 3.598, 10.066], [7.77, 0.373, 6.442], [4.191, 5.452, 5.97], [8.83, 5.048, 12.656], [1.474, 7.513, 7.817], [7.462, 10.472, 14.078], [8.383, 5.905, 6.264], [7.542, 0.557, 8.038], [5.347, 9.317, 7.79], [9.937, 8.491, 6.054], [5.214, 8.133, 8.905], [2.143, 9.734, 5.979], [10.432, 2.942, 11.558], [6.686, 8.155, 12.475], [3.926, 8.502, 9.727], [8.559, 1.213, 14.106], [5.153, 6.782, 7.99], [8.458, 3.424, 8.129], [0.775, 0.421, 10.981], [2.932, 2.97, 9.044], [3.467, 0.358, 10.894], [5.375, 6.476, 6.392], [6.343, 7.607, 9.99], [8.534, 5.994, 7.889], [3.649, 6.281, 11.011], [9.028, 3.075, 6.631], [4.449, 6.771, 14.182], [9.978, 4.758, 9.654], [8.937, 9.77, 6.143], [2.174, 8.641, 11.556], [9.098, 7.178, 5.517], [3.725, 9.862, 5.538], [1.899, 6.135, 7.037], [8.964, 9.476, 17.421], [8.52, 4.809, 8.999], [7.504, 8.143, 11.058], [2.922, 4.879, 6.798], [5.168, 9.394, 6.162], [10.449, 7.977, 7.508], [0.397, 7.67, 14.668], [0.84, 8.941, 5.275], [0.617, 5.565, 11.68], [7.985, 9.483, 10.315], [0.93, 9.145, 14.923], [10.031, 1.388, 11.404], [6.382, 10.398, 5.729], [2.355, 1.893, 7.99], [2.835, 7.58, 10.5], [4.258, 2.547, 9.846], [3.84, 3.226, 15.866], [8.192, 1.866, 5.934], [4.757, 1.345, 10.834], [2.261, 3.598, 6.006], [1.694, 7.231, 9.388], [8.988, 4.465, 5.779], [0.513, 4.209, 10.749], [9.728, 6.303, 12.167], [3.846, 2.85, 22.983], [6.135, 0.956, 16.113], [2.557, 4.603, 23.353], [7.462, 9.97, 16.097], [1.18, 4.602, 21.883], [0.058, 9.852, 21.587], [7.838, 6.345, 21.393], [7.833, 9.847, 21.392], [1.072, 9.863, 17.867], [3.843, 9.85, 22.984], [3.835, 10.221, 17.408], [5.311, 6.351, 21.585], [4.997, 8.1, 23.404], [9.017, 1.214, 18.749], [2.584, 9.85, 21.401], [5.504, 4.69, 17.812], [6.686, 4.719, 19.751], [0.07, 1.041, 17.215], [9.589, 0.971, 12.916], [7.802, 8.098, 23.345], [6.654, 1.024, 19.765], [9.288, 4.242, 19.282], [1.18, 8.103, 21.885], [9.487, 6.326, 18.11], [2.552, 1.1, 23.355], [2.634, 9.99, 19.226], [1.423, 6.317, 17.746], [3.848, 6.35, 22.981], [6.227, 8.384, 15.706], [6.432, 4.601, 21.878], [6.362, 9.76, 17.904], [10.243, 8.102, 23.408], [4.999, 4.6, 23.406], [2.554, 8.103, 23.356], [9.261, 8.236, 19.609], [3.782, 2.655, 17.451], [9.091, 9.85, 22.976], [2.588, 6.354, 21.4], [0.061, 2.852, 21.587], [5.307, 9.852, 21.588], [7.09, 5.957, 17.52], [9.093, 2.851, 22.977], [5.324, 1.132, 18.048], [2.58, 10.304, 15.023], [4.994, 1.101, 23.408], [2.566, 2.829, 19.22], [7.801, 1.103, 23.341], [10.241, 1.101, 23.405], [0.068, 8.073, 18.088], [5.285, 4.008, 15.912], [7.804, 4.603, 23.354], [6.747, 8.018, 19.743], [6.424, 1.102, 21.876], [7.835, 2.859, 21.393], [7.922, 9.764, 19.274], [0.064, 6.353, 21.592], [10.246, 4.599, 23.407], [1.408, 1.134, 19.748], [1.178, 1.102, 21.883], [9.093, 6.349, 22.979], [2.82, 4.467, 15.662], [6.005, 4.841, 12.605], [6.427, 8.102, 21.875], [3.929, 4.624, 19.166], [2.835, 6.374, 19.167], [3.869, 8.231, 18.983], [7.566, 5.65, 14.898], [2.586, 2.848, 21.401], [7.926, 6.413, 19.374], [5.308, 2.852, 21.588], [7.928, 2.779, 19.348], [6.477, 2.871, 17.993], [1.45, 8.082, 19.705], [3.891, 1.169, 19.507], [8.652, 5.883, 16.296], [0.167, 4.662, 18.13], [4.259, 6.421, 17.288], [1.45, 4.646, 19.715], [7.398, 4.434, 13.542], [5.572, 1.25, 14.054], [0.889, 2.907, 17.904], [3.221, 6.307, 15.468], [4.579, 9.754, 14.024], [7.626, 2.548, 13.95], [5.497, 5.481, 10.732], [4.619, 8.449, 17.238], [2.192, 0.251, 13.178], [5.513, 8.219, 13.96], [9.848, 7.37, 15.912], [10.068, 7.391, 13.312], [3.792, 1.913, 14.93], [9.119, 1.001, 15.65], [3.315, 8.318, 15.988], [1.487, 1.143, 15.94], [9.663, 4.435, 16.482]]}, "run_times": ["melt and quench of 2 cells with the learned potential PET-MAD, 64 runs (167 atoms): 2,274 to 6,223 s each on 4 vCPUs (AMD EPYC, Intel Xeon).", "r²SCAN relaxation, 128 runs (167 atoms): 106 to 886 s each on 16 vCPUs (AMD EPYC, Intel Xeon).", "HSE06 single point, 4 runs (167 atoms): 436 to 831 s each on 16 vCPUs (AMD EPYC, Intel Xeon)."]}